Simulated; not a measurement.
{"formula": "Al2SiO4(OH)2", "space_group": "Pnma", "property": "the elastic constants, and the bulk, shear and Young's moduli", "method": {"name": "small strains, starting from the crystal as relaxed in r²SCAN", "program": "VASP 6.6.1", "run_in": "r²SCAN", "as_run": ["VASP strained the relaxed crystal, in r²SCAN."], "in_general": "The cell is strained slightly along each independent direction, its atoms are relaxed, and the elastic constants are read from the stresses, in the ground state's own method and magnetic order. The moduli are Hill's means for a dense polycrystal at 0 K. They say how a perfect crystal gives at first, and nothing of when it yields or breaks. Our DFT code, VASP or ABINIT gives the forces and stresses, and our own scripts fit the constants to them. Outside our DFT code they also relax the atoms, and they correct VASP's stress for its cutoff.", "caveats": ["The real crystal has each H in one of two places at random. This is an ordered model of it."]}, "notes": ["VASP strained the relaxed crystal, in r²SCAN."], "caution": "Some of these results are doubtful; see the notes after them.", "values": {"bulk_modulus_in_GPa": null, "shear_modulus_in_GPa": null, "Young's_modulus_in_GPa": null}, "structure": {"cell": {"a": 8.952, "b": 8.521, "c": 4.668}, "sites": [["Al", "8d", 0.1299, 0.0807, 0.0956], ["H", "8d", 0.2215, 0.1352, 0.5533], ["Si", "4c", 0.439, 0.25, 0.8983], ["O", "4c", 0.0298, 0.25, 0.2954], ["O", "4c", 0.2542, 0.25, 0.9318], ["O", "8d", 0.0077, 0.595, 0.2125], ["O", "8d", 0.2483, 0.5625, 0.9072]], "relaxed_in": "r²SCAN", "starting_structure": "a calculated one from the Open Quantum Materials Database"}, "notes_on_the_results": {"notes": ["Stiffness: a strain of about 1% moves atoms by up to 0.61 Å, too far for the stresses to be taken as linear in it, so there are no reliable elastic constants. The crystal is very soft along that motion, or unstable. Atoms of the site H move furthest, one of them roughly along [110], under the strain ε₃ = +1%, ε₆ = −1.5% (x along a and y in the plane of a and b).", "A linear fit to the stresses all the same gives, in GPa, C₁₁ = 344, C₁₂ = 70.2, C₁₃ = 184, C₂₂ = 294, C₂₃ = 135, C₃₃ = 208, C₄₄ = 112, C₅₅ = 129, C₆₆ = 95.9 (atoms relaxed under strains of about 1%, x along a and y in the plane of a and b). Hill's mean of those gives a bulk modulus of 179 GPa and a shear modulus of 83.5 GPa. These numbers may be far off, and don't count as results."]}, "run_times": {"this_calculation": ["The learned potential PET-OMat, finite-difference Hessian to precondition DFT's relaxation, 6 runs (44 atoms): 21 to 24 s each on 4 vCPUs (AMD EPYC), summing to 2.2 min.", "VASP, r²SCAN relaxation in a fixed cell for the elastic constants, 4 runs (44 atoms, 54 k-points): from 29 min (7 steps) to 49 min (9 steps) on 16 vCPUs, summing to 2.4 h.", "VASP, r²SCAN relaxation in a fixed cell for the elastic constants, unconverged, 2 runs (44 atoms, 54 k-points, 26 steps): 76 min to 2.2 h each on 16 vCPUs.", "VASP, r²SCAN single point for the elastic constants, 2 runs (44 atoms, 54 k-points): 12 min each on 16 vCPUs (AMD EPYC).", "Together these used 100 vCPU-hours."]}}